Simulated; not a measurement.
{"formula": "Hf3Pt3As4", "space_group": "I-43d", "property": "relaxed structure and formation energy", "method": {"name": "r²SCAN", "program": "dft", "known_error": "On compounds other than oxides and halides in our tests, it missed measured formation enthalpies by 0.06 eV per atom and volumes by 1.6% on average. Its competing phases and elements may have used any of our builds. Put on one zero, their energies agreed within 0.13 meV per atom in nine of ten, but about one magnetic run in fifty ended in another state."}, "notes": ["A learned potential took the relaxation's first steps, and DFT finished it. No distortion of lower symmetry was looked for, except any that an order of spins or orbitals brings, so the crystal may be unstable against one.", "The values with spin–orbit coupling rest on a further run, with no atom moved. All the others leave it out.", "The hull is built from a list of measured and predicted phases of these elements, in the same method. Most of those were relaxed by a learned potential and then loosely by DFT, which in a few left the potential's cell as it was.", "In our tests the cohesive energies of 22 transition metals missed by 0.4 eV per atom on average, and a compound carries its elements' errors in proportion.", "The formation energy is relative to hcp Hf, fcc Pt and black As (not its usual form).", "Our list of phases has no other structure of this formula, so none was compared.", "The gap in r²SCAN is typically 20 to 30% too narrow, by our tests.", "With spin–orbit coupling a gap in r²SCAN is usually too narrow, so it needn't be nearer the real one than the gap without."], "caution": "Some of these results are doubtful; see the notes after them.", "structure": {"cell": {"a": 9.01}, "sites": [["Hf", "12a", 0.375, 0, 0.25], ["Pt", "12b", 0.875, 0, 0.25], ["As", "16c", 0.0913, 0.0913, 0.0913]], "relaxed_in": "r²SCAN", "before_relaxation": {"source": "a calculated one from the Open Quantum Materials Database", "space_group": "I-43d", "cell": {"a": 9.034}, "sites": [["Hf", "12a", 0.375, 0, 0.25], ["Pt", "12b", 0.875, 0, 0.25], ["As", "16c", 0.0939, 0.0939, 0.0939]]}}, "values": {"formation_energy_eV_per_atom": -0.905, "energy_above_hull_meV_per_atom": 102, "cohesive_energy_eV_per_atom": 5.67, "band_gap_eV": 1.34, "gap_is_direct": false, "least_direct_gap_eV": 1.54, "density_g_per_cm3": 12.9, "volume_Å3_per_atom": 18.29, "magnetic_order": "none", "formation_energy_with_spin_orbit_eV_per_atom": -0.898, "band_gap_with_spin_orbit_eV": 1.24, "least_direct_gap_with_spin_orbit_eV": 1.4, "dimensions_of_bonding": 3, "is_polar": false, "nearest_neighbours_Å": {"Pt–As": 2.55, "Hf–Pt": 2.76}, "neighbours": {"Hf": "4 Pt at 2.76 Å and 8 As (4 at 3.04 and 4 at 3.20 Å)", "Pt": "4 As at 2.55 Å and 4 Hf at 2.76 Å", "As": "3 Pt at 2.55 Å and 6 Hf (3 at 3.04 and 3 at 3.20 Å)"}, "lowest_mixture_of_other_formulas": [{"formula": "HfAs", "space_group": "P6_3/mmc", "share_of_atoms": 0.457, "formation_energy_eV_per_atom": -1.151, "structure_is_from": "the Materials Project"}, {"formula": "HfPt3", "space_group": "P6_3/mmc", "share_of_atoms": 0.286, "formation_energy_eV_per_atom": -1.15, "structure_is_from": "the Materials Project"}, {"formula": "PtAs2", "space_group": "Pa-3", "share_of_atoms": 0.257, "formation_energy_eV_per_atom": -0.592, "structure_is_from": "the Materials Project"}], "energy_above_that_mixture_meV_per_atom": 102}, "notes_on_the_results": {"notes": ["Through its 8 As, Hf shares faces with 8 Hf and 4 Pt, edges with 4 Hf and 2 Pt, and corners with 8 Hf and 8 Pt. Through its 4 As, Pt shares faces with 4 Hf, edges with 2 Hf, and corners with 8 Hf and 8 Pt (Pt–As–Pt 111°).", "No moments survive from a start with parallel spins.", "The band gap is indirect, from a point near k = (0.71, 0.24, 0.24) to a point near k = (0.59, 0, 0). At their nearest, the two edges' k-points lie 0.25 Å⁻¹ apart. The least direct gap lies at a point near k = (0.61, 0.06, 0). Here k is in the reciprocal axes of the conventional cell.", "Its band edges weren't searched for again with spin–orbit coupling, so its gap with that may be too wide."]}, "run_times": {"relaxation_and_ground_state": ["The learned potential PET-MAD, first guess at the structure, which DFT may not use (20 atoms): 12 s on 4 vCPUs (AMD EPYC).", "r²SCAN single point, 3 runs (20 atoms): from 13 s (3×3×3 k-mesh) to 36 s (3×3×3 k-mesh, spin-polarised) on 4 vCPUs (Intel Xeon), summing to 77 s.", "r²SCAN relaxation (20 atoms, 3×3×3 k-mesh, 5 steps): 21 s on 4 vCPUs (Intel Xeon).", "r²SCAN single point with band energies (20 atoms, 3×3×3 k-mesh, bands at 21 k-points): 40 s on 4 vCPUs (Intel Xeon).", "r²SCAN single point with band energies, 2 runs (20 atoms, 3×3×3 k-mesh): 19 s (bands at 31 k-points) and 38 s (bands at 44 k-points) on 16 vCPUs.", "r²SCAN+SOC single point with band energies, 2 runs (20 atoms, 3×3×3 k-mesh, bands at 11 k-points): 38 to 67 s each on 16 vCPUs (Intel Xeon).", "Together these used 53 vCPU-minutes."]}}